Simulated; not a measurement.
{"formula": "Sr8MgZn2", "space_group": "C2/m", "property": "electric field gradients and quadrupole couplings", "method": {"name": "r²SCAN", "program": "dft", "known_error": "These runs use the DFT code's usual PAW data, as the ground state did."}, "notes": ["The gradients are for atoms at rest. Vzz is the tensor's principal value of largest size. A coupling is the size of eQVzz/h, for the isotope's tabulated quadrupole moment Q (Stone, IAEA, INDC(NDS)-0833, 2021). A site's number counts its element's sites in the structure's order.", "The gradients are those of the magnetic state, whose order, uneven filling of the orbitals or slight distortion can give a site a gradient or an asymmetry that the structure's symmetry forbids. Where it makes a site's atoms differ, the largest is given. An NQR line leaves out the hyperfine field of that order, which would split it.", "The remaining notes are on the crystal's structure and ground state.", "r²SCAN can give a metal moments that are too large, or that the real one lacks, and can choose the wrong order."], "caution": "Some of these results are doubtful; see the notes after them.", "structure": {"cell": {"a": 10.31, "b": 15.125, "c": 6.317, "beta": 104.47}, "sites": [["Sr", "4g", 0, 0.2439, 0], ["Sr", "4i", 0.377, 0, 0.2003], ["Sr", "8j", 0.1951, 0.1309, 0.5882], ["Mg", "2a", 0, 0, 0], ["Zn", "4h", 0, 0.3158, 0.5]], "relaxed_in": "r²SCAN", "starting_structure": "a calculated one from the Alexandria database"}, "values": {"sites": {"Sr1": {"Vzz_1e21_V_per_m2": 3.72, "asymmetry": 0.87, "isotope": "87Sr", "quadrupole_coupling_size_MHz": 27.4, "highest_NQR_line_MHz": 4.28}, "Sr2": {"Vzz_1e21_V_per_m2": 5.11, "asymmetry": 0.14, "isotope": "87Sr", "quadrupole_coupling_size_MHz": 37.7, "highest_NQR_line_MHz": 6.27}, "Sr3": {"Vzz_1e21_V_per_m2": 3.09, "asymmetry": 0.97, "isotope": "87Sr", "quadrupole_coupling_size_MHz": 22.8, "highest_NQR_line_MHz": 3.5}, "Mg": {"Vzz_1e21_V_per_m2": -0.75, "asymmetry": 0.64, "isotope": "25Mg", "quadrupole_coupling_size_MHz": 3.62, "highest_NQR_line_MHz": 1.02}, "Zn": {"Vzz_1e21_V_per_m2": 2.61, "asymmetry": 0.08, "Vzz_axis": "at 35° to its shortest bond (to Sr)", "isotope": "67Zn", "quadrupole_coupling_size_MHz": 7.71, "highest_NQR_line_MHz": 2.31}}}, "ground_state": {"method": "r²SCAN", "program": "dft", "energy_above_hull_meV_per_atom": null, "magnetic_order": "antiferromagnetic"}, "notes_on_the_results": {"notes": ["At Sr1, Sr2, Sr3 and Mg, a coarser mesh of k-points may change the gradient by up to a quarter, or by 0.04 × 10²¹ V/m² where it is small.", "Where the asymmetry is near 1, Vzz's sign and axis say little.", "The remaining notes are on the crystal's structure and ground state.", "We don't give the energy above the hull, which is in doubt."]}, "run_times": {"this_property": ["r²SCAN single point with electric field gradients (22 atoms, 245 k-points, spin-polarised): 4.8 min on 16 vCPUs (Intel Xeon).", "r²SCAN single point with electric field gradients on a coarser k-mesh as a check (22 atoms, 96 k-points, spin-polarised): 69 s on 16 vCPUs (Intel Xeon).", "Together these used 95 vCPU-minutes."]}}